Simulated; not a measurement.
{"formula": "La11Pt4In9", "space_group": "Cmmm", "property": "Bader charges", "method": {"name": "r²SCAN, with Bader's analysis of the density", "program": "our DFT code", "known_error": "In our tests on over 100 crystals, our DFT code's and VASP's mean charges of an element differed by 0.01 e in the median, and by about 0.3 e at most, in perchlorates, where our DFT code's match a calculation with all the electrons."}, "notes": ["Sites are numbered by element in the order of the structure's list, and are given only where an element's atoms differ by 0.05 e or more.", "A Bader charge is not an oxidation state: in a salt it's usually smaller, and in an alloy it also counts how the atoms share the space.", "Our own script averages the atoms' charges, and gives any maximum of the density on a bond between two like atoms of a non-metal or metalloid to those atoms.", "Electrons between the atoms, as in an electride, count as an atom's unless the density has a maximum there.", "The values leave out spin–orbit coupling."], "structure": {"cell": {"a": 15.2, "b": 22.76, "c": 3.914}, "sites": [["La", "2a", 0, 0, 0], ["La", "4g", 0.3112, 0, 0], ["La", "4i", 0, 0.1613, 0], ["La", "4i", 0, 0.3736, 0], ["La", "8p", 0.2445, 0.1717, 0], ["Pt", "8q", 0.1553, 0.3989, 0.5], ["In", "2c", 0.5, 0, 0.5], ["In", "8q", 0.1005, 0.264, 0.5], ["In", "8q", 0.1484, 0.0695, 0.5]], "relaxed_in": "r²SCAN", "starting_structure": "a calculated one from the Alexandria database"}, "values": {"mean_charges_e": {"La": 1.32, "Pt": -1.64, "In": -0.88}, "charges_of_unlike_sites_e": {"La1": 1.15, "La2": 1.48, "La3": 1.15, "La4": 1.49, "La5": 1.28, "In1": -0.53, "In2": -0.96, "In3": -0.9}, "mean_basin_volumes_Å3": {"La": 24.4, "Pt": 28.4, "In": 32.8}}, "ground_state": {"method": "r²SCAN", "program": "our DFT code", "energy_above_hull_meV_per_atom": 0, "magnetic_order": "none"}, "run_times": {"this_property": ["Our DFT code, r²SCAN single point with Bader charges (24 atoms, 168 k-points): 27 s on 16 vCPUs (AMD EPYC)."]}}